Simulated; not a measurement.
{"formula": "MnZrF6", "space_group": "Fm-3m", "property": "relaxed structure and formation energy", "method": {"name": "r²SCAN+U (U = 1.7 eV on Mn)", "program": "dft", "known_error": "On oxides and halides with a U in our tests, it missed measured formation enthalpies by 0.03 eV per atom and volumes by 1% on average. Its competing phases and elements may have used one too. Put on one zero, their energies agreed within 0.13 meV per atom in nine of ten, but about one magnetic run in fifty ended in another state."}, "notes": ["A learned potential took the relaxation's first steps, and DFT finished it. No distortion of lower symmetry was looked for, except any that an order of spins or orbitals brings, so the crystal may be unstable against one.", "The hull is built from a list of measured and predicted phases of these elements, in the same method. Most of those were relaxed by a learned potential and then loosely by DFT, which in a few left the potential's cell as it was.", "The energies of the metals with a U, and of O₂, F₂ and Cl₂, each have a shift that is fitted to measured formation enthalpies.", "In our tests on fluorides of Cr and Co, the method favoured the metal's higher valence by about 0.2 eV per metal atom, which bears on the energy above the hull.", "The formation energy is relative to Mn's fitted energy, ω-Zr (not its usual form) and F₂'s fitted energy.", "The relaxed crystal is itself among the listed phases, one from the Materials Project.", "Its gap is called direct or indirect in the zone of the magnetic cell, which is twice as large as the crystal's primitive cell and folds its bands.", "In our tests on five chlorides and bromides, the gap in r²SCAN with a U was up to 1.5 eV too narrow. We have tested no fluoride, whose gap may be several eV too narrow.", "r²SCAN+U can choose the wrong magnetic order, or give one to a crystal that really has none."], "values": {"formation_energy_eV_per_atom": -3.641, "energy_above_hull_meV_per_atom": 17, "band_gap_eV": 4.7, "gap_is_direct": false, "least_direct_gap_eV": 4.74, "density_g_per_cm3": 3.08, "volume_Å3_per_atom": 17.54, "magnetic_order": "antiferromagnetic", "kind_of_order_is_decided_in_this_method": true, "net_moment_μB_per_formula_unit": 0.0, "dimensions_of_bonding": 3, "is_polar": false, "nearest_neighbours_Å": {"Zr–F": 2.01, "Mn–F": 2.11}, "neighbours": {"Mn": "6 F at 2.11 Å [MnF₆ octahedron]", "Zr": "6 F at 2.01 Å [ZrF₆ octahedron]", "F": "1 Zr at 2.01 Å and 1 Mn at 2.11 Å (Zr–F–Mn 180°)"}, "lowest_mixture_of_other_formulas": [{"formula": "Mn2ZrF8", "space_group": "I-42m", "share_of_atoms": 0.688, "formation_energy_eV_per_atom": -3.47, "structure_is_from": "our own calculations"}, {"formula": "ZrF4", "space_group": "P2_1/c", "share_of_atoms": 0.312, "formation_energy_eV_per_atom": -4.062, "structure_is_from": "the Materials Project"}], "energy_above_that_mixture_meV_per_atom": 14}, "measured": ["Measured: density 3.177 g/cm³ (cubic, ordered ReO3 type, X-ray density)."], "structure": {"cell": {"a": 8.249}, "sites": [["Mn", "4a", 0, 0, 0], ["Zr", "4b", 0.5, 0.5, 0.5], ["F", "24e", 0.2559, 0, 0]], "relaxed_in": "r²SCAN+U (U = 1.7 eV on Mn)", "before_relaxation": {"source": "a calculated one from the Materials Project", "space_group": "Fm-3m", "cell": {"a": 8.228}, "sites": [["Mn", "4a", 0, 0, 0], ["Zr", "4b", 0.5, 0.5, 0.5], ["F", "24e", 0.255, 0, 0]]}}, "notes_on_the_results": {"notes": ["Through its 6 F, Mn shares corners with 6 Zr. Through its 6 F, Zr shares corners with 6 Mn.", "The crystal lies 17 meV per atom above another structure of this formula, one from our own calculations in space group C2/m. That structure has a formation energy of −3.658 eV per atom and 12.8 Å³ per atom, and is listed with 16 atoms in its primitive cell. On its own mesh of k-points, that structure's gap is 4.5 eV in r²SCAN+U (a full calculation may find another magnetic order, and a gap that differs by about 1 eV).", "Occupations of the d shells' natural orbitals, out of 1 for each spin, with U = 1.7 eV on Mn: Mn, majority 1.00 × 3, 0.99 × 2 and minority 0.06 × 2, 0.02 × 3."]}, "run_times": {"relaxation_and_ground_state": ["r²SCAN+U single point, 7 runs (spin-polarised): from 3 s (8 atoms, 4×4×4 k-mesh, light settings) to 15 s (16 atoms, 256 k-points) on 4 vCPUs, summing to 55 s.", "r²SCAN+U relaxation (8 atoms, 4×4×4 k-mesh, spin-polarised, 5 steps): 11 s on 4 vCPUs (Intel Xeon).", "r²SCAN+U single point with band energies, 2 runs (16 atoms, 256 k-points, spin-polarised): 26 s (bands at 39 k-points) and 30 s (bands at 30 k-points) on 4 vCPUs.", "Together these used 8.1 vCPU-minutes."]}}